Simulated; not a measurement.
{"film": "Ir", "face": "Ir(111)", "precursor": "Ir(C2H4)2Cp", "co_reactants": ["NH3"], "abbreviations": {"CpH": "cyclopentadiene, C5H6", "Cp": "cyclopentadienyl, C5H5"}, "about": "A calculated cycle of thermal atomic layer deposition (ALD), in growth on one face of the film itself, so it says nothing of nucleation on another material. Its values are calculated, and use a measurement only where they say so. The precursor and the process may never have been tried, and volatility wasn't calculated. * marks an adsorbed species, (g) a gas and (s) a solid. Formulas show which atoms are joined, and no multiple bonds.", "caveat": "In rev-vdW-DF2's tests of this slab with Cl, CO and an adatom, a finer k-mesh than the energies' moved an energy of adsorption by up to 0.02 eV (1.0%), a wider cell (where the site was the same) by 0.05 eV (2.3%), and more held layers by 0.06 eV (2.9%), where the percentages are of those energies' mean size.", "series": ["Thermal ALD on Ir(111) with NH3, in which the metal's precursor changes", "Thermal ALD on Ir(111) from Ir(C2H4)2Cp, in which the co-reactant changes", "Thermal ALD from Ir(C2H4)2Cp and NH3, in which the film or its face changes"], "conditions": "Ir(C2H4)2Cp at 10 Pa for 2 s, then NH3 at 100 Pa for 10 s, each followed by 5 s in vacuum.", "method": {"slab": "The slab was cut from the crystal at rev-vdW-DF2's lattice (a = 3.859 Å), and is 11.1 Å thick, with its lowest 67% of atoms held.", "dft": "Plane-wave PAW DFT in our DFT code. Each adsorbed fragment and each step was calculated alone on a slab about 11 to 14 Å wide. Learned potentials proposed poses and paths, and rev-vdW-DF2 gave the structures and the adsorbates' harmonic vibrations. r²SCAN+rVV10, optB88-vdW and RPBE are single points on those. optB88-vdW is close kin to rev-vdW-DF2, so their agreement shows little. RPBE has no dispersion, and can leave a molecule unbound on those structures, which acts as a false barrier to its landing, so its kinetics means little for bulky precursors.", "network": "The steps were listed by rule: the loss of each ligand, the scissions of small fragments, chosen transfers of H and of ligands, and the ways to volatile products. A step outside that list may be faster. A metal complex or silane that any of our cycles doses is taken only in the pose in which it lands, even where a step makes it on the face. Some have a form that is lower by 0.2 to about 2 eV, so such a step can be far too slow. A larger ligand breaks down only by the one or two routes that a rough search with the learned potential PET-MAD found easiest, and takes H in one order. That choice matters: for one Ru precursor, adding other cycles' carbon fragments cut the growth 7 to 600 times, and the precursor's own deposition thousands of times.", "rates": "Harmonic transition-state theory, on the adsorbates' own modes less a saddle's lowest, with those under 50 cm⁻¹ raised to that, and ideal gases with their full entropy. There's no tunnelling, and equivalent paths count once. Diffusion and a molecule's landing in its adsorbed state are assumed to have no barrier. An atom joins or leaves a solid, with no barrier, as a bare adatom. On a flat face a lone one usually lies well above the solid, so the last ligand may leave more easily at a real step or island. A metal atom can also do so with one of the face's O, as at a kink, and in a further run with one halogen. Either can give etching, which may or may not be real. Where DFT's layers of a compound film's own elements, or of Al or Zn, gather into islands, atoms also pass straight between those and the solids, which can speed etching as well as growth, though a step's values are a lone adatom's. Other atoms first have to leave theirs.", "simulation": "Our own mean-field rate equations, with 15 sites a nm² and nothing fitted to measurements, ran from the clean face for up to 100 cycles. Residues can go on building up for thousands, so even a growth that isn't marked as still changing may later fall, or stop. By-products never return, one with a metal, Si or B but no C or H leaves no faster than its vapour pressure in that functional allows (where it isn't also a reactant, and the calculated solids and 100 Pa of O2 can make it up; RPBE's is often many powers of ten above the others', and can give false etching), and the face keeps its structure. In a cycle, residues stay on top and block the face, and a solid that their chemical potentials favour is only noted. The precursor was also run by itself, on the steps that all its cycles on this face share, and once more with its metal's carbides, nitrides, oxides and phosphides free to grow and one atomic layer of the film within reach. Any carbon of its own can also become graphite, with no barrier, in a third such run, and in no other. In those three its own O, and its N except on a nitride, are crowded as its other fragments are. No other solid has a surface of its own, so the model can miss the growth of an oxide that ends a real window. The cycles ended sooner only where they repeated exactly, or were very slow to integrate. Any others are marked as still changing if their deposit varied by over 5% plus 0.005 atoms a nm² in the last 30, unless they swing. A swing's mean can depend on the time steps. Bare foreign adatoms that are under 1e-20 a site name no solid, unless the face also holds islands of them, or bare carbon chains.", "crowding": "A fragment's binding weakens as in DFT's layers of it, or of one with the same two or more atoms other than H, and steeply beyond the densest, which a small cell can make too sharp for a large ligand. Any other, and NH3, is raised by the layer's spreading pressure times its van der Waals footprint, and if it's volatile by at most its binding. Any attraction in DFT's layers is left out, unless single atoms gather into islands. A gas with a calculated vapour pressure counts as volatile above 1e-4 Pa, a sharp switch that can itself start or stop the growth. Only this cycle's own layers lend their curves, so another cycle on this face may crowd the same fragment differently. A molecule that may lie on top of the layer takes almost no room, so one that evaporates slowly can pile up past a layer. A metal complex's saddle is raised as its reactants are, and any other by the mean of its two sides. There are no hydrogen bonds between unlike species, so NH3 and H2O are hindered too much. In 5678 of our rev-vdW-DF2 calculations of a fragment or a saddle in a layer of another, made after this rule was chosen, the mean rise was 0.52 eV, and 0.80 eV by this rule, whose mean error was 0.50 eV (77% of the rises' mean size). 40% of those layers were of O, CO, Cl or F, and 75% on pure metals. A full layer can jam, since a step's products need their whole size in it, which can give a false lack of growth. Growth can be very sensitive to those sizes: making one residue 7% smaller cut one cycle's a hundredfold, and giving fragments that differ only in H their own sizes, in place of one, moved some onsets by over 200 K, in several functionals alike. The model also assumes that H crowds only H, that bare metal atoms crowd only each other, that a co-reactant's own O, N, halogen, Si, B, Al or Zn species crowd only each other (but for O beside a halide or oxide precursor), and that all the rest crowd each other. In DFT's layers those groups do crowd each other. The assumption stands in for a real layer's defects and for reactions on top of it, so the groups' amounts can add up to more than a real face holds. One further run has a single group. Where a layer was calculated in two cells, and its lone fragment binds more strongly in the wider one than in the narrower, that gain is left out, as is any smaller repulsion."}, "checks_against_measurements": ["This model missed our pass mark against published processes (70% of each outcome right, and temperatures within 50 K, better than guessing their median and 75% in order). So did an earlier version, whose cases guided its changes. It ran at its own doses, on flat faces, and is fitted to no case, but wasn't built blind to any. Growth counted, self-limited or not, at any temperature that the paper tried, unless one foreign solid stayed favoured. The figures are rev-vdW-DF2's. Its new cases are too few for a pass. Of 6 processes that grew the metal, it grew it in 3, but all of those are just old cases with one more dose. In 6 that grew an oxide or a nitride, it grew no metal, but nothing else either. For 7 precursors, its temperatures of decomposition were a mean 219 K from the published ones (42% of the absolute temperature; +162 K with its sign), or 120 K (23%; +40 K) if their carbon can become graphite, against 85 K for guessing their median. Many of the published ones are only upper bounds, and one is disputed. On the old cases, which are no test of the changes, it grew the metal in 19 of the 24 that did (RPBE in 4, and rev-vdW-DF2 in 2 if every adsorbate crowds every other), and wrongly in 3 of the 11 that didn't. It was off by 78 K (16%; +58 K) in 18 lowest reported temperatures of growth, against 47 K for guessing, and by 267 K (50%; +255 K) in 8 of decomposition, or 126 K (24%; +37 K) with graphite, against 86 K. Temperatures outside 50 to 650 °C count as those ends, and without graphite 9 of the 15 precursors didn't decompose below 650 °C. Most of the processes that grew the metal burn the ligands of Ru, Rh or Ir, and none confirms the model's growth from a chloride, or of a silicide or an aluminide.", "Against the tabulated enthalpies of 26 whole reactions of 12 precursors (halides, carbonyls and RuO₄), for each molecule of precursor, the mean absolute error was 1.57 eV (47% of the mean size) in rev-vdW-DF2, 1.59 (47%) in r²SCAN+rVV10, 1.94 (57%) in optB88-vdW and 1.76 (52%) in RPBE. Every one was too far uphill in every method, so the methods' spread doesn't show this error. VASP repeated three of them in all but RPBE, and was a further 0.05 to 0.36 eV uphill (2% to 13% of the error). In rev-vdW-DF2, 93 differences between them of over 0.3 eV (5.1 on average) were 15% off, and 95% had the right sign. So rev-vdW-DF2 missed our pass mark (0.5 eV and 15%). For 3 that burn two precursors' ligands, the mean absolute error was 5.53 eV (8.9% of the mean size) in rev-vdW-DF2, 4.46 (7.1%) in r²SCAN+rVV10, 5.67 (9.1%) in optB88-vdW and 4.88 (7.8%) in RPBE. So rev-vdW-DF2 missed our pass mark (the same).", "Against 15 barriers of small molecules on Ru, Rh, Ir and NiAl, derived from measurements (three are those of functionals that match molecular beams, one of them RPBE), the mean absolute error was 0.41 eV (46% of the mean size) in rev-vdW-DF2, 0.50 (55%) in r²SCAN+rVV10, 0.35 (39%) in optB88-vdW and 0.16 (18%) in RPBE. On average rev-vdW-DF2 put the 7 from the gas 0.56 eV (77%) too low, the 5 splittings on the surface 0.29 eV (31%) too low and the 3 recombinations 0.28 eV (22%) too high. In rev-vdW-DF2, 29 differences between them of over 0.2 eV (0.87 on average) were 58% off, and 86% had the right sign. So rev-vdW-DF2 missed our pass mark (0.2 eV and 25%, with differences under 50% off and 85% right in sign). RPBE met it. Trends between faces are barely tested. No measured case had a halogen, a precursor or a large ligand, or was on Mo or a silicide.", "Against 9 binding energies of H, O and small molecules on Ru, Rh and Ir, derived from measurements, the mean absolute error was 0.33 eV (29% of the mean size) in rev-vdW-DF2, 0.49 (43%) in r²SCAN+rVV10, 0.33 (29%) in optB88-vdW and 0.29 (25%) in RPBE. In rev-vdW-DF2, all of them were too strong. RPBE's error is mostly that of NH₃ and two alkanes, which it binds too weakly or not at all. In rev-vdW-DF2, 7 differences between them of over 0.2 eV (0.61 on average) were 25% off, and 100% had the right sign. So rev-vdW-DF2 missed our pass mark (0.2 eV and 25%, with differences under 50% off and 85% right in sign). Trends between faces are barely tested. No measured case had a halogen, a precursor or a large ligand, or was on Mo or a compound."], "this_network": {"fragments": 63, "steps": {"with a saddle": 84, "with no saddle on their lowest proposed path": 1, "with an estimated top": 4}, "layers": 14}, "how_steps_are_given": "Each functional's list is the reaction energy and the barrier (electronic, in eV), and log10 of the rate constant per second at 200, 300 and 400 °C. All are for the bare face, and count from reactants that lie apart, so crowding changes them. A rate is the constant times each reactant's coverage, and a landing's is for one site at its dose's pressure. The bonds and the prefactor are rev-vdW-DF2's, and the prefactor goes with the electronic barrier at 300 °C. The lists of fastest steps rank only scissions, chosen transfers and desorption, and not additions or most other reverse steps, which may be faster.", "cycle": {"simulation": "rev-vdW-DF2's at 400 °C", "outcome": "self-limited growth", "its last cycle's balance for each Ir atom, to two figures, without traces but with side reactions, which an endless supply of gas can make huge": "Ir(C2H4)2Cp(g) + 18 NH3(g) → Ir(s) + 0.25 C2H4(g) + 8.5 HCN(g) + 28 H2(g) + 4.5 N2(g)", "route": "One closed route along that cycle's net flows, for one unit of Ir. Others run beside it, so its net reaction needn't be the balance.", "net": {"reaction": "Ir(C2H4)2Cp(g) + 9 NH3(g) → Ir(s) + 9 HCN(g) + 31/2 H2(g)", "electronic energy, and free energy at 200, 300 and 400 °C with each gas at 1 bar, in eV": {"rev-vdW-DF2": [18.1, 5.43, 3.52, 1.57], "r²SCAN+rVV10": [20.33, 7.66, 5.75, 3.79], "optB88-vdW": [17.12, 4.45, 2.54, 0.58], "RPBE": [17.12, 4.45, 2.53, 0.58]}, "agreement": "The functionals agree on the sign at 300 °C, where they differ by up to 3.22 eV, or 90% of its mean size.", "by_other_methods": {"about": "Enthalpy at 298 K, partly from measurement. The gases and the solid's free atoms are in each method, in Gaussians, with rev-vdW-DF2's vibrations. The atoms condense by their elements' measured enthalpies of sublimation (CRC Handbook, 2000), and a compound forms from its elements in rev-vdW-DF2. It has no spin–orbit coupling, whose lowering of a heavy atom would put deposition further downhill. No rate or simulation uses it. Against the tabulated enthalpies of 12 reductions of gaseous halides and oxides by H₂, the mean absolute error was 0.46 eV (20% of the mean size) in ωB97M-V, 0.55 (23%) in ωB97M(2) and 0.35 (15%) in CCSD(T). So ωB97M-V missed our pass mark (0.5 eV and 15%). On the 26 reactions by which the slabs' methods were checked, the mean absolute error was 0.72 eV (21% of the mean size) in ωB97M-V, 0.85 (25%) in ωB97M(2) and 0.32 (9.4%) in CCSD(T). On the 3 that burn ligands, the mean absolute error was 1.68 eV (2.7% of the mean size) in ωB97M-V, 1.68 (2.7%) in ωB97M(2) and 0.32 (2.1%) in CCSD(T) (on the 1 that gave a value). No scored case had Rh or Ir.", "enthalpy_at_25_°C_eV": {"CCSD(T)": 14.35, "ωB97M-V": 15.43, "ωB97M(2)": 15.38}}}, "doses": [{"dose": "Ir(C2H4)2Cp", "sum": "Ir(C2H4)2Cp(g) → Ir(s) + 9/4 CCHCHC* + 17/4 H2(g)", "steps": [{"step": "Ir(C2H4)2Cp(g) → Ir(C2H4)2(Cp)*", "rev-vdW-DF2": [-1.07, 0.0, 3.7, 3.6, 3.6], "r²SCAN+rVV10": [-1.4, 0.0, 3.7, 3.6, 3.6], "optB88-vdW": [-1.12, 0.0, 3.7, 3.6, 3.6], "RPBE": [0.33, 0.33, -5.7, -5.0, -4.4]}, {"step": "Ir(C2H4)2(Cp)* → Ir(cyclo[CCHCHCHCH])(C2H4)2* + H*", "note": "Its lowest proposed path had no saddle. Any further barrier is the height of a pose on that path over the lowest one.", "rev-vdW-DF2": [-2.71, 0.16, 11.9, 12.1, 12.3], "r²SCAN+rVV10": [-3.01, 0.17, 11.8, 12.1, 12.2], "optB88-vdW": [-2.52, 0.18, 11.7, 12.0, 12.1], "RPBE": [-1.62, 0.3, 10.5, 11.0, 11.3], "log10_prefactor": 13.6}, {"step": "Ir(cyclo[CCHCHCHCH])(C2H4)2* → Ir(C2H4)2* + cyclo[CCHCHCHCH]*", "rev-vdW-DF2": [0.58, 0.83, 5.3, 6.8, 7.8], "r²SCAN+rVV10": [0.5, 0.88, 4.7, 6.3, 7.4], "optB88-vdW": [0.6, 0.73, 6.3, 7.6, 8.5], "RPBE": [0.51, 0.69, 6.7, 8.0, 8.9], "bonds_at_the_saddle": "Ir–C 3.17 Å", "log10_prefactor": 14.0}, {"step": "Ir(C2H4)2* → Ir(C2H4)* + C2H4*", "rev-vdW-DF2": [-0.24, 0.26, 10.0, 10.4, 10.7], "r²SCAN+rVV10": [-0.21, 0.28, 9.7, 10.2, 10.5], "optB88-vdW": [-0.24, 0.27, 9.8, 10.3, 10.6], "RPBE": [-0.31, 0.32, 9.4, 9.9, 10.2], "bonds_at_the_saddle": "Ir–C 2.86 Å", "log10_prefactor": 12.7}, {"step": "cyclo[CCHCHCHCH]* → CHCHCHCHC*", "rev-vdW-DF2": [-0.77, 0.88, 4.1, 5.6, 6.8], "r²SCAN+rVV10": [-0.87, 0.86, 4.3, 5.9, 7.0], "optB88-vdW": [-0.73, 0.92, 3.6, 5.3, 6.5], "RPBE": [-0.75, 0.9, 3.9, 5.5, 6.7], "bonds_at_the_saddle": "C–C 2.00 Å", "log10_prefactor": 13.4}, {"step": "CHCHCHCHC* → CCHCHCHC* + H*", "rev-vdW-DF2": [-0.17, 0.52, 9.1, 9.9, 10.5], "r²SCAN+rVV10": [-0.21, 0.49, 9.4, 10.2, 10.7], "optB88-vdW": [-0.2, 0.55, 8.8, 9.7, 10.3], "RPBE": [-0.25, 0.49, 9.4, 10.1, 10.7], "bonds_at_the_saddle": "C–H 1.32 Å", "log10_prefactor": 14.4}, {"step": "CCHCHCHC* → CHCHCHC* + C*", "rev-vdW-DF2": [0.59, 1.66, -4.9, -1.9, 0.2], "r²SCAN+rVV10": [0.45, 1.64, -4.8, -1.8, 0.3], "optB88-vdW": [0.71, 1.67, -5.1, -2.1, 0.1], "RPBE": [0.73, 1.72, -5.6, -2.5, -0.3], "bonds_at_the_saddle": "C–C 2.58 Å", "log10_prefactor": 12.6}, {"step": "CHCHCHC* → CCHCHC* + H*", "rev-vdW-DF2": [-0.28, 0.32, 11.0, 11.4, 11.7], "r²SCAN+rVV10": [-0.36, 0.27, 11.6, 11.9, 12.1], "optB88-vdW": [-0.21, 0.43, 9.9, 10.5, 11.0], "RPBE": [-0.22, 0.39, 10.3, 10.8, 11.2], "bonds_at_the_saddle": "C–H 1.46 Å", "log10_prefactor": 14.3}, {"step": "Ir(C2H4)* → Ir* + C2H4*", "rev-vdW-DF2": [0.68, 1.09, 0.6, 2.5, 3.9], "r²SCAN+rVV10": [0.74, 1.11, 0.4, 2.4, 3.8], "optB88-vdW": [0.67, 1.12, 0.3, 2.3, 3.7], "RPBE": [1.04, 1.48, -3.6, -0.9, 1.0], "bonds_at_the_saddle": "Ir–C 2.36 Å", "log10_prefactor": 12.1}, {"step": "C2H4* → CH2CH* + H*", "times": "2", "rev-vdW-DF2": [-0.17, 0.28, 10.9, 11.2, 11.4], "r²SCAN+rVV10": [-0.25, 0.2, 11.7, 11.8, 12.0], "optB88-vdW": [-0.08, 0.4, 9.6, 10.1, 10.5], "RPBE": [-0.06, 0.39, 9.7, 10.2, 10.6], "bonds_at_the_saddle": "C–H 1.48 Å", "log10_prefactor": 13.6}, {"step": "CH2CH* → C2H2* + H*", "times": "3/4", "rev-vdW-DF2": [-0.35, 0.32, 10.6, 11.1, 11.4], "r²SCAN+rVV10": [-0.48, 0.21, 11.8, 12.0, 12.2], "optB88-vdW": [-0.29, 0.42, 9.5, 10.2, 10.6], "RPBE": [-0.29, 0.38, 10.0, 10.5, 10.9], "bonds_at_the_saddle": "C–H 1.37 Å", "log10_prefactor": 13.8}, {"step": "CH2CH* → CH2C* + H*", "times": "5/4", "rev-vdW-DF2": [-0.45, 0.17, 12.1, 12.3, 12.5], "r²SCAN+rVV10": [-0.6, 0.04, 13.0, 13.1, 13.1], "optB88-vdW": [-0.39, 0.26, 11.2, 11.6, 11.8], "RPBE": [-0.42, 0.19, 11.9, 12.1, 12.3], "bonds_at_the_saddle": "C–H 1.39 Å", "log10_prefactor": 13.8}, {"step": "C2H2* → 2 CH*", "times": "3/4", "rev-vdW-DF2": [-0.63, 0.63, 6.7, 7.7, 8.5], "r²SCAN+rVV10": [-0.71, 0.61, 6.9, 7.9, 8.7], "optB88-vdW": [-0.56, 0.67, 6.2, 7.4, 8.2], "RPBE": [-0.58, 0.66, 6.4, 7.5, 8.3], "bonds_at_the_saddle": "C–C 2.33 Å", "log10_prefactor": 13.3}, {"step": "CH2C* → CHC* + H*", "times": "5/4", "rev-vdW-DF2": [0.66, 1.44, -0.1, 2.3, 4.0], "r²SCAN+rVV10": [0.58, 1.46, -0.4, 2.0, 3.8], "optB88-vdW": [0.72, 1.5, -0.8, 1.7, 3.5], "RPBE": [0.75, 1.55, -1.3, 1.3, 3.1], "bonds_at_the_saddle": "C–H 1.60 Å", "log10_prefactor": 14.9}, {"step": "CHC* + CH* → CHCHC*", "times": "5/4", "rev-vdW-DF2": [0.0, 1.27, -0.5, 1.8, 3.4], "r²SCAN+rVV10": [0.08, 1.4, -1.9, 0.7, 2.5], "optB88-vdW": [-0.05, 1.25, -0.3, 2.0, 3.6], "RPBE": [-0.01, 1.27, -0.6, 1.8, 3.4], "bonds_at_the_saddle": "C–C 2.00 Å", "log10_prefactor": 13.0}, {"step": "CH* → C* + H*", "times": "1/4", "rev-vdW-DF2": [0.47, 1.1, 2.6, 4.5, 5.8], "r²SCAN+rVV10": [0.37, 1.05, 3.2, 4.9, 6.2], "optB88-vdW": [0.5, 1.17, 1.9, 3.9, 5.3], "RPBE": [0.54, 1.17, 1.9, 3.9, 5.3], "bonds_at_the_saddle": "C–H 1.53 Å", "log10_prefactor": 14.2}, {"step": "CHCHC* + C* → CCHCHC*", "times": "5/4", "rev-vdW-DF2": [-0.53, 1.12, 1.2, 3.2, 4.7], "r²SCAN+rVV10": [-0.42, 1.27, -0.4, 1.9, 3.6], "optB88-vdW": [-0.54, 1.12, 1.2, 3.3, 4.7], "RPBE": [-0.57, 1.12, 1.2, 3.3, 4.7], "bonds_at_the_saddle": "C–C 2.13 Å", "log10_prefactor": 13.1}, {"step": "2 H* → H2*", "times": "17/4", "rev-vdW-DF2": [0.96, 1.01, 4.0, 6.0, 7.3], "r²SCAN+rVV10": [1.18, 1.19, 2.2, 4.4, 6.0], "optB88-vdW": [0.88, 0.95, 4.7, 6.5, 7.8], "RPBE": [0.77, 0.93, 4.9, 6.7, 7.9], "bonds_at_the_saddle": "H–H 0.76 Å", "log10_prefactor": 14.9}, {"step": "H2* → H2(g)", "times": "17/4", "rev-vdW-DF2": [0.05, 0.05, 11.1, 11.0, 11.0], "r²SCAN+rVV10": [0.06, 0.06, 11.0, 10.9, 10.9], "optB88-vdW": [0.06, 0.06, 11.0, 10.9, 10.9], "RPBE": [-0.02, 0.0, 11.8, 11.6, 11.5], "log10_prefactor": 11.4}, {"step": "Ir* → Ir(s)", "reaction_energy_eV": {"rev-vdW-DF2": -1.83, "r²SCAN+rVV10": -1.93, "optB88-vdW": -1.73, "RPBE": -1.72}}]}, {"dose": "NH3", "sum": "9/4 CCHCHC* + 9 NH3(g) → 9 HCN(g) + 45/4 H2(g)", "steps": [{"step": "CCHCHC* → CHCHC* + C*", "times": "9/4", "rev-vdW-DF2": [0.53, 1.65, -3.9, -0.9, 1.2], "r²SCAN+rVV10": [0.42, 1.69, -4.3, -1.3, 0.9], "optB88-vdW": [0.54, 1.65, -4.0, -0.9, 1.2], "RPBE": [0.57, 1.69, -4.3, -1.2, 0.9], "bonds_at_the_saddle": "C–C 2.13 Å", "log10_prefactor": 13.6}, {"step": "CHCHC* → CHC* + CH*", "times": "9/4", "rev-vdW-DF2": [0.0, 1.27, 0.6, 2.9, 4.5], "r²SCAN+rVV10": [-0.08, 1.32, 0.2, 2.5, 4.1], "optB88-vdW": [0.05, 1.3, 0.4, 2.7, 4.3], "RPBE": [0.01, 1.29, 0.5, 2.8, 4.4], "bonds_at_the_saddle": "C–C 2.00 Å", "log10_prefactor": 14.1}, {"step": "NH3(g) → NH3*", "times": "9", "rev-vdW-DF2": [-1.3, 0.0, 5.3, 5.2, 5.2], "r²SCAN+rVV10": [-1.48, 0.0, 5.3, 5.2, 5.2], "optB88-vdW": [-1.28, 0.0, 5.3, 5.2, 5.2], "RPBE": [-0.74, 0.0, 5.3, 5.2, 5.2]}, {"step": "CHC* → CH* + C*", "times": "9/4", "rev-vdW-DF2": [-0.72, 0.72, 5.1, 6.4, 7.3], "r²SCAN+rVV10": [-0.79, 0.73, 5.1, 6.4, 7.3], "optB88-vdW": [-0.68, 0.74, 5.0, 6.3, 7.2], "RPBE": [-0.65, 0.76, 4.8, 6.1, 7.1], "bonds_at_the_saddle": "C–C 2.29 Å", "log10_prefactor": 12.8}, {"step": "NH3* → NH2* + H*", "times": "9", "rev-vdW-DF2": [0.3, 1.32, 0.7, 2.7, 4.2], "r²SCAN+rVV10": [0.25, 1.41, -0.3, 2.0, 3.6], "optB88-vdW": [0.33, 1.33, 0.5, 2.6, 4.1], "RPBE": [0.44, 1.38, 0.0, 2.2, 3.8], "bonds_at_the_saddle": "N–H 1.66 Å", "log10_prefactor": 14.3}, {"step": "NH2* → NH* + H*", "times": "9", "rev-vdW-DF2": [-0.21, 1.04, 3.8, 5.5, 6.6], "r²SCAN+rVV10": [-0.25, 1.05, 3.7, 5.4, 6.6], "optB88-vdW": [-0.19, 1.1, 3.2, 5.0, 6.2], "RPBE": [-0.15, 1.13, 2.9, 4.7, 6.0], "bonds_at_the_saddle": "N–H 1.36 Å", "log10_prefactor": 14.6}, {"step": "CH* → C* + H*", "times": "9/2", "values": "as above"}, {"step": "NH* → H* + N*", "times": "9", "rev-vdW-DF2": [0.21, 1.19, 2.1, 4.1, 5.5], "r²SCAN+rVV10": [0.14, 1.21, 2.0, 4.0, 5.4], "optB88-vdW": [0.23, 1.24, 1.6, 3.7, 5.1], "RPBE": [0.23, 1.2, 2.1, 4.1, 5.5], "bonds_at_the_saddle": "N–H 1.41 Å", "log10_prefactor": 14.6}, {"step": "C* + N* → CN*", "times": "9", "rev-vdW-DF2": [0.52, 2.03, -7.8, -4.0, -1.4], "r²SCAN+rVV10": [0.6, 2.18, -9.3, -5.3, -2.5], "optB88-vdW": [0.37, 2.03, -7.7, -4.0, -1.4], "RPBE": [0.28, 1.96, -7.0, -3.4, -0.8], "bonds_at_the_saddle": "C–N 1.79 Å", "log10_prefactor": 13.8}, {"step": "CN* + H* → HCN*", "times": "9", "rev-vdW-DF2": [-0.1, 0.95, 2.7, 4.4, 5.6], "r²SCAN+rVV10": [0.01, 1.07, 1.4, 3.3, 4.7], "optB88-vdW": [-0.05, 1.04, 1.8, 3.6, 4.9], "RPBE": [-0.02, 1.02, 2.0, 3.8, 5.1], "bonds_at_the_saddle": "C–H 1.32 Å", "log10_prefactor": 12.8}, {"step": "HCN* → HCN(g)", "times": "9", "rev-vdW-DF2": [1.42, 1.42, 2.4, 5.0, 6.7], "r²SCAN+rVV10": [1.67, 1.67, -0.2, 2.8, 4.9], "optB88-vdW": [1.27, 1.27, 3.9, 6.2, 7.8], "RPBE": [0.67, 0.67, 10.3, 11.5, 12.3], "log10_prefactor": 17.4}, {"step": "2 H* → H2*", "times": "45/4", "values": "as above"}, {"step": "H2* → H2(g)", "times": "45/4", "values": "as above"}]}]}, "competing_reactions": {"fastest_steps_of_each_reactant_and_ligand": {"Ir(C2H4)2(Cp)*": [{"step": "Ir(C2H4)2(Cp)* → Ir(cyclo[CCHCHCHCH])(C2H4)2* + H*", "values": "as above"}, {"step": "Ir(C2H4)2(Cp)* → Ir(C2H4)2Cp(g)", "rev-vdW-DF2": [1.07, 1.07, 7.5, 9.4, 10.7], "r²SCAN+rVV10": [1.4, 1.4, 4.0, 6.5, 8.2], "optB88-vdW": [1.12, 1.12, 6.9, 8.9, 10.3], "RPBE": [-0.33, 0.0, 13.0, 13.1, 13.1], "log10_prefactor": 18.8}, {"step": "Ir(C2H4)2(Cp)* → Ir(C2H4)2* + (Cp)*", "note": "Its top isn't a converged saddle, but is held where a learned potential's was.", "rev-vdW-DF2": [-2.73, 0.56, 8.2, 9.2, 9.9], "r²SCAN+rVV10": [-3.06, 0.61, 7.7, 8.8, 9.5], "optB88-vdW": [-2.58, 0.62, 7.6, 8.7, 9.5], "RPBE": [-1.78, 0.76, 6.1, 7.5, 8.4], "log10_prefactor": 14.1}], "NH3*": [{"step": "NH3* → NH3(g)", "rev-vdW-DF2": [1.3, 1.3, 2.8, 4.9, 6.5], "r²SCAN+rVV10": [1.48, 1.48, 0.9, 3.4, 5.2], "optB88-vdW": [1.28, 1.28, 3.1, 5.2, 6.7], "RPBE": [0.74, 0.74, 8.8, 9.9, 10.7], "log10_prefactor": 16.4}, {"step": "NH3* + NH* → 2 NH2*", "rev-vdW-DF2": [0.52, 1.02, 2.5, 4.2, 5.4], "r²SCAN+rVV10": [0.5, 1.08, 2.0, 3.7, 5.0], "optB88-vdW": [0.53, 1.02, 2.5, 4.2, 5.4], "RPBE": [0.59, 1.04, 2.4, 4.1, 5.3], "bonds_at_the_saddle": "N–H 1.23 Å, H–N 1.35 Å", "log10_prefactor": 13.2}, {"step": "NH3* + N* → NH2* + NH*", "rev-vdW-DF2": [0.1, 1.17, 1.1, 3.0, 4.4], "r²SCAN+rVV10": [0.11, 1.29, -0.1, 2.0, 3.5], "optB88-vdW": [0.1, 1.14, 1.4, 3.2, 4.6], "RPBE": [0.21, 1.19, 0.9, 2.8, 4.2], "bonds_at_the_saddle": "N–H 1.16 Å, N–H 1.60 Å", "log10_prefactor": 13.3}, {"step": "NH3* → NH2* + H*", "values": "as above"}], "C2H4*": [{"step": "C2H4* → CH2CH* + H*", "values": "as above"}, {"step": "C2H4* → C2H4(g)", "rev-vdW-DF2": [1.39, 1.39, 2.7, 5.1, 6.8], "r²SCAN+rVV10": [1.6, 1.6, 0.4, 3.2, 5.2], "optB88-vdW": [1.35, 1.35, 3.1, 5.5, 7.1], "RPBE": [0.61, 0.61, 11.0, 12.0, 12.7], "log10_prefactor": 17.3}, {"step": "C2H4* → 2 CH2*", "rev-vdW-DF2": [0.34, 1.45, -1.7, 0.9, 2.8], "r²SCAN+rVV10": [0.27, 1.45, -1.7, 0.9, 2.8], "optB88-vdW": [0.41, 1.52, -2.4, 0.4, 2.3], "RPBE": [0.42, 1.54, -2.6, 0.2, 2.1], "bonds_at_the_saddle": "C–C 2.07 Å", "log10_prefactor": 13.7}], "(Cp)*": [{"step": "(Cp)* → cyclo[CCHCHCHCH]* + H*", "rev-vdW-DF2": [0.6, 1.15, 2.8, 4.7, 6.0], "r²SCAN+rVV10": [0.56, 1.15, 2.8, 4.7, 6.0], "optB88-vdW": [0.66, 1.21, 2.1, 4.1, 5.6], "RPBE": [0.68, 1.21, 2.2, 4.2, 5.6], "bonds_at_the_saddle": "C–H 1.57 Å", "log10_prefactor": 14.8}, {"step": "(Cp)* → CHCHCHCHCH*", "rev-vdW-DF2": [0.11, 1.13, 1.6, 3.7, 5.1], "r²SCAN+rVV10": [0.09, 1.17, 1.3, 3.4, 4.8], "optB88-vdW": [0.15, 1.19, 1.0, 3.2, 4.7], "RPBE": [0.19, 1.21, 0.9, 3.0, 4.5], "bonds_at_the_saddle": "C–C 2.02 Å", "log10_prefactor": 13.6}]}, "the_precursor_alone": {"about": "One dose and purge of the precursor on the clean face at 400 °C, in rev-vdW-DF2's simulation.", "gases_given_off_less_taken_up_per_nm2": {"H2(g)": 7.0, "Ir(C2H4)2Cp(g)": -1.9, "C2H4(g)": 0.46}, "left_on_each_nm2": {"CCHCHC*": 2.9, "CCHCHCHC*": 0.77, "C*": 0.15}, "one_of_its_routes": "Ir(C2H4)2Cp(g) → Ir(s) + CCHCHCHC* + 2 C2H4(g) + H2(g)", "steps": [{"step": "Ir(C2H4)2Cp(g) → Ir(C2H4)2(Cp)*", "values": "as above"}, {"step": "Ir(C2H4)2(Cp)* → Ir(cyclo[CCHCHCHCH])(C2H4)2* + H*", "values": "as above"}, {"step": "Ir(cyclo[CCHCHCHCH])(C2H4)2* → Ir(C2H4)2* + cyclo[CCHCHCHCH]*", "values": "as above"}, {"step": "Ir(C2H4)2* → Ir(C2H4)* + C2H4*", "values": "as above"}, {"step": "cyclo[CCHCHCHCH]* → CHCHCHCHC*", "values": "as above"}, {"step": "CHCHCHCHC* → CCHCHCHC* + H*", "values": "as above"}, {"step": "Ir(C2H4)* → Ir* + C2H4*", "values": "as above"}, {"step": "C2H4* → C2H4(g)", "times": "2", "values": "as above"}, {"step": "2 H* → H2*", "values": "as above"}, {"step": "H2* → H2(g)", "values": "as above"}, {"step": "Ir* → Ir(s)", "values": "as above"}]}, "by_thermodynamics": {"about": "Each reactant's most favourable overall reaction by itself or with the film, whatever its rate, among the calculated solids and this network's gases, by rev-vdW-DF2's free energy at 300 °C.", "Ir(C2H4)2Cp": {"reaction": "Ir(C2H4)2Cp(g) → Ir(s) + 23/4 C(s) + 13/4 CH4(g)", "electronic energy, and free energy at 200, 300 and 400 °C with each gas at 1 bar, in eV": {"rev-vdW-DF2": [-5.13, -6.44, -6.68, -6.92], "r²SCAN+rVV10": [-5.27, -6.58, -6.82, -7.06], "optB88-vdW": [-5.21, -6.52, -6.77, -7.0], "RPBE": [-4.32, -5.63, -5.88, -6.11]}, "agreement": "The functionals agree on the sign at 300 °C, where they differ by up to 0.94 eV, or 14% of its mean size."}, "NH3": {"reaction": "NH3(g) → 3/2 H2(g) + 1/2 N2(g)", "electronic energy, and free energy at 200, 300 and 400 °C with each gas at 1 bar, in eV": {"rev-vdW-DF2": [0.84, -0.01, -0.12, -0.24], "r²SCAN+rVV10": [0.99, 0.14, 0.03, -0.09], "optB88-vdW": [0.77, -0.08, -0.19, -0.31], "RPBE": [0.8, -0.05, -0.16, -0.28]}, "agreement": "The functionals disagree on the sign at 300 °C, where they differ by up to 0.22 eV, or 176% of its mean size."}}, "decomposition_in_the_gas": {"method": "Single points in Gaussian bases in our DFT code, on PBE0-D3(BJ) structures, for the single steps that a search with the learned potential OrbMol-v2 found likeliest. Saddles have transition-state theory's rates, and bonds that break without one a ceiling, from rejoining at every collision. The rates are for 10 Pa of the vapour in 100 Pa of N2, and are forward ones alone, so less is lost where the products rejoin. Surfaces, chains and routes of several steps aren't counted, and can be far faster. Against 5 measured rates of silanes' and aluminium alkyls' eliminations at high pressure, the rates were off by a mean factor of 18.1 in ωB97M-V, 19.8 in PBE0-D3(BJ) and 86.0 in r²SCAN-D4. As free-energy barriers, in ωB97M-V, 8 differences between them of over 0.2 eV (0.68 on average) were 29% off, and 100% had the right sign. So ωB97M-V missed our pass mark (tenfold, with differences under 50% off and 85% right in sign). No transition metal's rate was checked, nor the slowing at low pressure. These rates aren't in the simulation.", "Ir(C2H4)2Cp": {"fastest_at_400_°C": "Ir(C2H4)2Cp → Ir(C2H4)Cp + C2H4", "log10 of a ceiling on the calculated channels' forward rate per second at 200, 300 and 400 °C": {"ωB97M-V": [-3.6, 0.2, 2.9], "PBE0-D3(BJ)": [-4.6, -0.6, 2.2], "r²SCAN-D4": [-4.5, -0.5, 2.4], "ωB97M(2)": [-5.3, -1.1, 1.8], "CCSD(T)": [-4.0, -0.1, 2.7]}}, "NH3": {"fastest_at_400_°C": "NH3 → NH2 + H", "log10 of a ceiling on the calculated channels' forward rate per second at 200, 300 and 400 °C": {"ωB97M-V": [-38.2, -29.6, -23.6], "PBE0-D3(BJ)": [-36.8, -28.6, -22.7], "r²SCAN-D4": [-36.3, -28.1, -22.3], "ωB97M(2)": [-38.4, -29.8, -23.8], "CCSD(T)": [-37.9, -29.4, -23.5]}}}}, "simulated_growth": {"about": "Simulated every 25 °C. Growth is the metal's atoms a nm² in the last cycle, and counts from 0.15. It's unlimited, as in chemical vapour deposition, if it's over 30 or if a dose of the precursor by itself still deposits over a quarter as much after 200 to 1,900 s of it, on the shared steps, which lack any traps or routes that this cycle's add. That deposit may then still be changing, by tenfold or more. What one reactant deposits otherwise is named at about that share, and etching is a net loss of the metal. Such rates assume an endless supply of gas. Self-limited growth needn't be saturated, since the cycle may clear the residues that stop a reactant by itself. A window is where growth is self-limited, the metal's share of the deposit is within 9 at.% of the film's, the precursor doesn't go on depositing with its residues, and no foreign solid is named. One is named only if it's favoured at the end of every dose (in unlimited growth, of the precursor's), among the elements and the incomplete set of compounds, nearly all binary, that were calculated. The face also has to hold over one atom a nm² of each of its foreign elements, even if only in whole ligands, so a solid may be favoured within a window too. Of several, the one that gains most for each of its atoms is named, though another may be more stable. Where the cycles swing, and no solid passes that test in all of them, one that passes it in over half of them is named. All four functionals put every checked deposition from a halide, a carbonyl or RuO4 too far uphill, by about half of its enthalpy's mean size, so a lack of growth, or etching, may be false even where they agree.", "doubt": "The precursor's carbon has no sink in the model's main runs, so any that stays shuts the face, and limits the growth by assumption. A lack of deposition by the precursor alone, or a window's upper end, is therefore no sign that it's stable. In the other limit, if its carbon can also become graphite with no barrier, which may be too easy, the precursor alone first goes on depositing at 400 °C in rev-vdW-DF2. Only bare C atoms and chains become graphite, so any other fragments can jam the face, and delay that by over 100 K. Whether rev-vdW-DF2 has a window rests on which adsorbates are assumed to crowd each other.", "rev-vdW-DF2": {"outcomes": {"50 to 375 °C": "no growth of Ir, with solid C favoured", "400 to 650 °C": "self-limited growth"}, "°C": [100, 150, 200, 250, 300, 350, 400], "Ir in a cycle": [0, 0, 0, 0, 0, 0, 1.9], "Ir from the precursor alone, with no sink for its carbon": [0, 0.0092, 0.013, 0, 0, 0, 0], "Ir from the precursor alone, if its residues can form solids, and its carbon graphite, with no barrier": [0, 0.0069, 0.0083, 0, 0, 0, 3.0], "earlier_cycles_that_did_grow_where_the_last_doesn't,_if_ten_or_more": {"375 °C": 20}, "C left in broken ligands by its first dose": [9.1, 8.0, 11, 13, 15, 16, 16], "at_375_°C_where_the_cycles_give_no_growth": {"left_on_each_nm2": {"N*": 4.8, "CCHCHC*": 4.3}, "most_limiting_step": "C* + N* → CN*, in the dose and purge of NH3. Its barrier on the bare face is 2.03 eV. Made ten times faster both ways, it raises the growth a few cycles later from 0.0003 to 0.0009, the most of 31 tried that pile up no residue. Over the last 20 of 200 more cycles the mean growth is 0.0011 with that haste, and 0.00027 without."}}, "r²SCAN+rVV10": {"outcomes": {"50 to 375 °C": "no growth of Ir, with solid C favoured", "400 to 650 °C": "self-limited growth"}, "°C": [100, 150, 200, 250, 300, 350, 400], "Ir in a cycle": [0, 0.011, 0, 0, 0, 0, 1.9], "Ir from the precursor alone, with no sink for its carbon": [0, 0, 0.0091, 0, 0, 0, 0], "Ir from the precursor alone, if its residues can form solids, and its carbon graphite, with no barrier": [0, 0.0053, 0.0053, 0, 0, 0, 0.017], "C left in broken ligands by its first dose": [9.2, 9.1, 9.8, 14, 16, 16, 16], "at_375_°C_where_the_cycles_give_no_growth": {"left_on_each_nm2": {"N*": 5.6, "CCHCHC*": 4.1, "CCHCHCHC*": 0.26}, "most_limiting_step": "None was confirmed. Making CCHCHCHC* → CHCHCHC* + C* ten times faster both ways raises the growth a few cycles later from 0.00027 to 0.0014, the most of 31 tried that pile up no residue, but that gain fades. Over the last 20 of 200 more cycles the mean growth is 3.2e-05 with that haste, and 7.1e-05 without. No other step was followed so long."}}, "optB88-vdW": {"outcomes": {"50 to 350 °C": "no growth of Ir, with solid C favoured", "375 °C": "self-limited growth, with solid C favoured", "400 to 650 °C": "self-limited growth"}, "°C": [100, 150, 200, 250, 300, 350, 400], "Ir in a cycle": [0, 0.0082, 0, 0, 0, 0, 2.0], "Ir from the precursor alone, with no sink for its carbon": [0, 0.0074, 0.0082, 0, 0, 0, 0], "Ir from the precursor alone, if its residues can form solids, and its carbon graphite, with no barrier": [0, 0.014, 0.0059, 0, 0, 0, 2.9], "where_the_layer_swings_from_cycle_to_cycle_so_that_the_last_ones'_mean_is_given": "375 °C", "C left in broken ligands by its first dose": [8.9, 5.6, 7.0, 14, 15, 15, 16], "at_350_°C_where_the_cycles_give_no_growth": {"left_on_each_nm2": {"N*": 4.9, "CCHCHC*": 3.9, "CCHCHCHC*": 0.4}, "most_limiting_step": "None was confirmed. Making CCHCHCHC* → CHCHCHC* + C* ten times faster both ways raises the growth a few cycles later from 0.00053 to 0.002, the most of 28 tried that pile up no residue, but that gain fades. Over the last 20 of 200 more cycles the mean growth is 7.3e-05 with that haste, and 0.00012 without. No other step was followed so long."}}, "RPBE": {"outcomes": {"50 to 650 °C": "no growth of Ir"}, "°C": [100, 150, 200, 250, 300, 350, 400], "Ir in a cycle": [0, 0, 0, 0, 0, 0, 0], "Ir from the precursor alone, with no sink for its carbon": [0, 0, 0, 0, 0, 0, 0], "Ir from the precursor alone, if its residues can form solids, and its carbon graphite, with no barrier": [0, 0, 0, 0, 0, 0, 0], "C left in broken ligands by its first dose": [0, 0, 0, 0, 0, 0, 0], "at_400_°C_where_the_cycles_give_no_growth": {"left_on_each_nm2": {"N*": 3.9}, "most_limiting_step": "Ir(C2H4)2(Cp)* → Ir(cyclo[CCHCHCHCH])(C2H4)2* + H*, in the dose and purge of Ir(C2H4)2Cp. Its barrier on the bare face is 0.30 eV. Made ten times faster both ways, it raises the growth a few cycles later from 1.5e-05 to 0.00014, the most of 27 tried that pile up no residue. Over the last 20 of 200 more cycles the mean growth is 0.00014 with that haste, and 1.5e-05 without."}}, "rev-vdW-DF2, if every adsorbate crowds every other": {"50 to 475 °C": "no growth of Ir, with solid C favoured", "500 to 650 °C": "self-limited growth"}}, "one_simulated_cycle": {"about": "Cycle 3 of rev-vdW-DF2's simulation at 400 °C, on each nm². Only the largest amounts are given.", "doses": [{"dose": "Ir(C2H4)2Cp", "gases_given_off_less_taken_up": {"H2(g)": 7.0, "Ir(C2H4)2Cp(g)": -1.9, "HCN(g)": 0.89, "C2H4(g)": 0.47}, "left_after_its_purge": {"N*": 3.5, "CCHCHC*": 2.9, "CCHCHCHC*": 0.7, "C*": 0.22}}, {"dose": "NH3", "gases_given_off_less_taken_up": {"H2(g)": 46, "NH3(g)": -33, "HCN(g)": 15, "N2(g)": 8.6}, "left_after_its_purge": {"N*": 4.4}}]}, "simulated_window_up_to_400_°C": {"rev-vdW-DF2": "400 °C", "r²SCAN+rVV10": "400 °C", "optB88-vdW": "400 °C", "RPBE": "none", "agreement": "The functionals disagree on whether there is one.", "rev-vdW-DF2, if every adsorbate crowds every other": "none", "what the precursor's own deposition leaves of each window if its carbon can also become graphite with no barrier": {"rev-vdW-DF2": "none", "r²SCAN+rVV10": "400 °C", "optB88-vdW": "none"}, "caveat": "Within rev-vdW-DF2's window, a long dose of the precursor by itself favours solid C. It might go on decomposing on that solid, which the model can't show, so a real window may end far lower.", "solids_within_a_cycle": "At 400 °C rev-vdW-DF2 favours solid C after Ir(C2H4)2Cp, by 0.79 eV an atom. The model keeps such atoms on top, for another dose to remove, so a real film may be less pure, or that solid.", "self-limited growth, without the window's other conditions": {"rev-vdW-DF2": "400 °C", "r²SCAN+rVV10": "400 °C", "optB88-vdW": "375 to 400 °C", "RPBE": "none"}}}